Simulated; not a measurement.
{"title": "A matched pair for the selective deposition of B-doped Si or SiGe: BCl₃, with no inhibitor, on H-terminated Si and on SiO₂", "precursor": "BCl₃ [boron trichloride]", "series": ["Selective deposition: BCl₃ [boron trichloride], with no inhibitor, on two surfaces. The first is each member in turn, and the second is amorphous SiO₂ with 4.1 OH per nm²", "Selective deposition: each precursor, with no inhibitor, on two surfaces. The first is Si(100)-(2×1), with one H on each dimer atom, and the second is amorphous SiO₂ with 4.1 OH per nm²"], "method": "Plane-wave PAW DFT, on periodic slabs. Learned potentials quenched any glass and proposed the poses and paths, and r²SCAN+rVV10 refined the lowest, so it gives the structures, bond lengths and charges. The other functionals' energies are single points on those structures, with hybrids only where the slab has a gap. A lower pose or path may exist, and only a few sorts of first reaction were searched.", "known_errors": "Such calculations failed our test of whether they predict a measured selectivity. A kinetic rule, which we fixed beforehand, turned their energies into a call of growth on one surface, on the other, or with no selectivity. It was right for 22 of 50 published cases (44%), where always saying “no selectivity” is right for 25. Of the 25 selective cases it got 6 and had 3 backwards, and it called 9 of the other 25 selective. Where all the functionals agreed it was right for 19 of 38. On 24 further cases it got 11, as does that same guess. This tests the slabs, the energies and that rule together, and says nothing of any one energy's accuracy. The simpler comparisons of rates that are given here weren't tested themselves, and neither they nor the methods' agreement should be read as a forecast of whether or where a film grows. Each surface is one small, ideal patch, which is taken to stay as it is. A rate is that of the most reactive site that was found, however scarce, so a face with few such sites can seem as reactive as one with many. Steps, grain boundaries, dirt, later reactions, the precursor's decomposition in the gas and the growth of nuclei are left out, so a ratio of first steps' rates isn't a film's selectivity. This method's transition states missed our check against measurements: r²SCAN+rVV10 put 18 of 19, mostly of small molecules on silicon and metals, lower against the gas than experiments do, and was off by 0.38 eV on average (76% of their mean size, or 3.7 decades in a rate at 250 °C), and rev-vdW-DF2 by 0.30 eV (59%). A second check judged r²SCAN+rVV10's mean errors by pass marks that we fixed beforehand. Its measurements are mostly of small molecules, and its desorptions mostly of weakly bound ones, near 200 K. The 55 free-energy barriers to desorption from metals were 22% off, mostly too high, which passes, but is no better than guessing one value for all (rev-vdW-DF2 was 30% off, mostly too low, and misses). Without Au and Ag r²SCAN+rVV10's error is 32%, which would miss. The 31 on bare oxides and graphite were 18% off, which passes (rev-vdW-DF2 was 29% off, and misses). The 20 prefactors of desorption were 1.5 decades off, mostly too high, which only just passes, but is no better than guessing one value for all. The 16 free-energy barriers to a first reaction on metals were 26% off, mostly too low, which misses (rev-vdW-DF2 was 26% off, mostly too low, and misses). The 14 free-energy barriers to a layer's decomposition on metals were 51% off, mostly too high, which misses, and is no better than guessing one value for all (rev-vdW-DF2 was 50% off, and misses). The worst was four times too high, in a perfect layer that left its fragments no free site, and 3 more layers gave no value. The 10 chances that a precursor reacts at a collision were 4.2 decades off, too high in 8, which misses, and is no better than guessing one value for all (rev-vdW-DF2 was 4.0 decades off, too high in 8, and misses). About half of those references are our estimates from the dose that saturates a face, whereas the calculation is for its best site. The 12 chances that H₂ or CH₄ reacts at a collision with a metal were 1.6 decades off, too high in 12, which passes (rev-vdW-DF2 was 1.0 decades off, too high in 10, and passes). The 43 full layers' densities were 27% off, which misses. On metals the outcome was right for 42 of 43 molecules that react on heating, and 18 of 27 that leave whole, which misses. Another 5 of its slowest cases hadn't ended. No rate was checked for a precursor of Mo, Ru or Hf, on a native oxide, or for any precursor on a layer. Our H-terminated Si(100) is taken to keep all its H, but a dimer's loss of H₂ costs only 2.2 eV on average in r²SCAN+rVV10. So a hot face has some bare dimers, whose reactions are left out, and can outweigh those that are given. The SiO₂ slab isn't in its lowest form. The values here count from the slab as it was prepared, unless they say otherwise.", "definitions": "Energies are electronic ones, in eV, with no zero-point term. A binding energy, a top and a reaction energy count from the surface and the molecule apart, and are negative where they lie lower. A reaction's top is its highest saddle, or what stands in for one, and its products may lie higher still. Its barrier is that top above the whole molecule's bound state, as it's given. No barrier was searched between that state and the gas or a path's start, so the desorption barrier is taken as the binding's size. A reaction's values are those of the site where its path was followed, and its product may lie lower at another. A table of the fastest reaction's rates takes each method's own fastest at each temperature. A star marks what is bound to the surface, and ·H a molecule or ligand that has taken up a hydrogen.", "rates": {"about": "Rates are by transition-state theory, from each named method's energies on r²SCAN+rVV10's structures, with a value for each temperature. The spread is the range of the methods' logarithms. rev-vdW-DF2 and optB88-vdW are close kin, so their agreement shows little. Gases are ideal, with their translation, rigid rotation, symmetry number and spin. Calculated vibrations are r²SCAN+rVV10's harmonic ones, of the whole molecule and of the surface's light atoms that it engages. A small imaginary one counts as real, and any under 50 cm⁻¹ is raised to that. Estimated vibrations come from a rule of ours, which turns a gas's rigid motions into soft vibrations and is fitted to calculated ones, so their prefactors are only typical ones. On 919 calculated states, most of them outside that fit, it misses the free energy's thermal part by 12% on average (about 13-fold in a rate at 280 °C), and by far more with bulky ligands, so it's shifted to match a like calculated state where there is one. Every site is taken to cover 0.2 nm², to match the calculated one, to ignore its neighbours and to trap each molecule that strikes it while it's empty. Desorption follows from that by detailed balance. “At once” marks a constant over kT/h, about 10¹³ s⁻¹, where this theory fails and no spread is given. A reaction's rate is how fast an unreacted site is converted for good, if that were its only reaction. A product can fall back until its by-product leaves, or until a further step uses it up, which is assumed to take a second. Only the time that a site spends unreacted is counted, so a rate can exceed that step's. The rate includes the wait for a molecule, so it can't exceed the collisions, and methods that all reach that limit may still differ on the barrier. Tunnelling, other conformers and a weakly bound molecule's free gliding are left out, so the spread isn't the whole error. These are single steps on an ideal face, and not rates of growth.", "celsius": [400, 500, 600], "pressures_Pa": {"precursor": 10}}, "surfaces": {"H-terminated Si": {"is": "Si(100)-(2×1), with one H on each dimer atom", "note": "This is the flat monohydride, whereas a wafer that was last cleaned in HF is rougher and richer in H.", "slab's_band_edges_from_the_vacuum_eV": {"r²SCAN+rVV10": {"highest_filled": -5.24, "lowest_empty": -3.56}, "HSE06-D3(BJ)": {"highest_filled": -5.49, "lowest_empty": -3.37}}}, "SiO₂": {"is": "amorphous SiO₂ with 4.1 OH per nm²", "note": "This is one patch of 1.5 nm² of one glass, whose sites differ from each other and from other patches'. It has strained small rings, and hollows about 5 Å deep.", "slab's_band_edges_from_the_vacuum_eV": {"r²SCAN+rVV10": {"highest_filled": -8.15, "lowest_empty": -1.93}, "HSE06-D3(BJ)": {"highest_filled": -9.09, "lowest_empty": -1.75}}}}, "precursor_on_the_clean_surfaces": {"H-terminated Si": {"cell": "1.18 nm², 80 atoms before the gas, 2×2 k-points and 510 eV", "whole_molecule": {"held_by": "no bond or hydrogen bond, going by distances", "shortest_distances_Å": {"its B to the face's H": 2.55}, "binding_energy_eV": {"r²SCAN+rVV10": -0.26, "rev-vdW-DF2": -0.26, "optB88-vdW": -0.36, "HSE06-D3(BJ)": -0.36, "ωB97M-V": -0.32, "spread": "0.10 eV (38%)"}, "vibrations": "calculated", "desorption": {"log10_rate_constant_per_second": {"r²SCAN+rVV10": ["at once", "at once", "at once"], "rev-vdW-DF2": ["at once", "at once", "at once"], "optB88-vdW": ["at once", "at once", "at once"], "HSE06-D3(BJ)": ["at once", "at once", "at once"], "ωB97M-V": ["at once", "at once", "at once"]}}}, "fastest_reaction_by_r²SCAN+rVV10_at_500_C": {"equation": "Si–H* + BCl₃ → Si–Cl* + BHCl₂", "sort": "a swap of its Cl for the hydrogen of the face's Si–H", "lengths_at_its_top_Å": {"Si–H, parting": 1.73, "Si–Cl, forming": 2.67, "B–H, forming": 1.28}, "barrier_eV": {"r²SCAN+rVV10": 0.61, "rev-vdW-DF2": 0.54, "optB88-vdW": 0.57, "HSE06-D3(BJ)": 0.54, "ωB97M-V": 0.68, "spread": "0.14 eV (23%)"}, "top_eV": {"r²SCAN+rVV10": 0.35, "rev-vdW-DF2": 0.28, "optB88-vdW": 0.2, "HSE06-D3(BJ)": 0.19, "ωB97M-V": 0.36, "spread": "0.17 eV (49%)"}, "reaction_energy_with_the_by_product_in_the_gas_eV": {"r²SCAN+rVV10": -0.21, "rev-vdW-DF2": -0.22, "optB88-vdW": -0.27, "HSE06-D3(BJ)": -0.27, "ωB97M-V": -0.26, "spread": "0.06 eV (29%)"}, "desorption_barrier_of_the_by_product_eV": "The products lie under 0.1 eV higher apart than where the path ended, which may be a strained state.", "vibrations": "calculated", "log10_prefactor_per_second_at_500_C": 11.5}, "log10_rate_of_the_fastest_reaction_per_site_per_second": {"r²SCAN+rVV10": [-3.0, -2.6, -2.2], "rev-vdW-DF2": [-2.5, -2.1, -1.8], "optB88-vdW": [-1.9, -1.6, -1.3], "HSE06-D3(BJ)": [-1.8, -1.5, -1.2], "ωB97M-V": [-3.1, -2.6, -2.2], "spread": [1.3, 1.1, 1.0]}, "other_reactions": [{"equation": "BCl₃ → BCl₂* + Cl*", "doubts": ["Some of these results are doubtful; see the notes after them."], "r²SCAN+rVV10": {"top_eV": 1.64, "reaction_energy_eV": -0.18}, "notes_on_the_results": {"doubts": ["At 500 °C its product mostly falls back.", "Its reaction energy is that of a lower form of the product, to which no way was calculated."]}}, {"equation": "BCl₃ → BCl₂* + Cl*, opening one of the face's Si–Si bonds", "doubts": ["Some of these results are doubtful; see the notes after them."], "r²SCAN+rVV10": {"top_eV": 1.64, "reaction_energy_eV": -0.18}, "notes_on_the_results": {"doubts": ["At 500 °C its product mostly falls back.", "Its reaction energy is that of a lower form of the product, to which no way was calculated."]}}]}, "SiO₂": {"cell": "1.45 nm², 101 atoms before the gas, 1×1 k-points and 540 eV", "whole_molecule": {"held_by": "1 bond between its B and the face's O and 3 hydrogen bonds between its Cl and the face's H", "shortest_distances_Å": {"its B to the face's O": 1.53, "its Cl to the face's H": 2.31}, "its_most_stretched_bond": "B–Cl, by 9%", "bader_charge_of_the_bound_molecule_e": 0.01, "binding_energy_eV": {"r²SCAN+rVV10": -0.84, "rev-vdW-DF2": -0.71, "optB88-vdW": -0.78, "HSE06-D3(BJ)": -0.87, "ωB97M-V": -0.8, "spread": "0.16 eV (19%)"}, "vibrations": "calculated", "desorption": {"log10_prefactor_per_second_at_500_C": 16.9, "log10_rate_constant_per_second": {"r²SCAN+rVV10": [11.4, 12.1, 12.7], "rev-vdW-DF2": [12.3, 12.9, "at once"], "optB88-vdW": [11.9, 12.5, 13.0], "HSE06-D3(BJ)": [11.2, 11.9, 12.5], "ωB97M-V": [11.7, 12.4, 12.9], "spread": [1.1, 1.0, null]}}}, "fastest_reaction_by_r²SCAN+rVV10_at_500_C": {"equation": "O–H* + BCl₃ → O–BCl₂* + HCl", "sort": "exchange of its Cl with the face's O–H", "lengths_at_its_top_Å": {"O–H, parting": 1.05, "H–Cl, forming": 1.82, "B–O, forming": 1.42}, "barrier_eV": {"r²SCAN+rVV10": 0.3, "rev-vdW-DF2": 0.3, "optB88-vdW": 0.29, "HSE06-D3(BJ)": 0.38, "ωB97M-V": 0.37, "spread": "0.09 eV (30%)"}, "top_eV": {"r²SCAN+rVV10": -0.54, "rev-vdW-DF2": -0.41, "optB88-vdW": -0.49, "HSE06-D3(BJ)": -0.49, "ωB97M-V": -0.43, "spread": "0.13 eV (24%)"}, "reaction_energy_with_the_by_product_in_the_gas_eV": {"r²SCAN+rVV10": -0.47, "rev-vdW-DF2": -0.42, "optB88-vdW": -0.5, "HSE06-D3(BJ)": -0.47, "ωB97M-V": -0.54, "spread": "0.12 eV (26%)"}, "the_same_with_the_product_settled_to_a_lower_form_which_the_rates_do_not_use_eV": {"r²SCAN+rVV10": -0.63, "rev-vdW-DF2": -0.52, "optB88-vdW": -0.6, "HSE06-D3(BJ)": -0.65, "ωB97M-V": -0.71, "spread": "0.19 eV (30%)"}, "desorption_barrier_of_the_by_product_eV": {"r²SCAN+rVV10": 0.4, "rev-vdW-DF2": 0.33, "optB88-vdW": 0.38, "HSE06-D3(BJ)": 0.36, "ωB97M-V": 0.32, "spread": "0.08 eV (20%)"}, "vibrations": "calculated", "log10_prefactor_per_second_at_500_C": 13.0}, "log10_rate_of_the_fastest_reaction_per_site_per_second": {"r²SCAN+rVV10": [3.8, 3.4, 3.0], "rev-vdW-DF2": [2.9, 2.6, 2.3], "optB88-vdW": [3.5, 3.1, 2.8], "HSE06-D3(BJ)": [3.5, 3.1, 2.8], "ωB97M-V": [3.1, 2.7, 2.4], "spread": [0.9, 0.8, 0.7]}}}, "comparison": {"about": "These are calculated steps on ideal slabs, and no forecast of whether or where a film grows, even where the methods agree. A rule that we built on such steps called 22 of 50 published cases of selective deposition rightly (44%), where always saying “no selectivity” gets 25. What follows comes from the same states as the rates above. The precursor's uptake is how often an empty site gains it for at least a second. Where the bound molecule stays that long, every collision is assumed to count, less any that a calculated saddle before that state turns back. Otherwise it's the collisions times the chance of its likeliest reaction that leaves its central atom there. It has a range where a product can fall back or carry that atom off, or where the whole molecule, if it ignored its neighbours, would fill most sites but leaves within a second, as the further step that uses that state up takes a second or no time. Where r²SCAN+rVV10 has a by-product leave within that second, its calculated exit is the further step, and gives no range.", "log10_of_the_precursor's_uptake_on_H-terminated Si_over_that_on_SiO₂": {"r²SCAN+rVV10": ["-16.5 to -6.8", "-15.3 to -5.9", "-15.0 to -5.2"], "rev-vdW-DF2": ["-14.9 to -5.4", "-14.5 to -4.7", "-14.3 to -4.1"], "optB88-vdW": ["-14.5 to -5.4", "-13.9 to -4.7", "-13.8 to -4.1"], "HSE06-D3(BJ)": ["-15.0 to -5.3", "-14.2 to -4.6", "-14.1 to -4.0"], "ωB97M-V": ["-16.1 to -6.1", "-14.1 to -5.3", "-13.6 to -4.6"], "spread": [2.0, 1.4, 1.4]}, "at_500_C": "By r²SCAN+rVV10, on H-terminated Si the precursor is taken up by reacting (BCl₃ → BCl₂* + Cl*), at under 10^-10 s⁻¹, or at about 10^-3 s⁻¹ if the product of another path (Si–H* + BCl₃ → Si–Cl* + BHCl₂), which can fall back or desorb, is used up at once. On H-terminated Si every H is taken to stay, but some may leave as H₂ at this temperature, and the uptake at the freed atoms, which is left out, could be far faster and so overturn any lead of the other face's. On H-terminated Si the precursor also reacts and leaves again (Si–H* + BCl₃ → Si–Cl* + BHCl₂), at about 10^-3 s⁻¹, which doesn't deposit its central atom but changes the face. On SiO₂ the precursor is taken up by reacting (O–H* + BCl₃ → O–BCl₂* + HCl), at about 10^3 s⁻¹. Its calculated uptake is at least tenfold faster on SiO₂ by all 5 methods."}}